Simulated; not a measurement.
{"formula": "EuYAl6(BO3)8", "space_group": "C2", "property": "orbital make-up of the electronic states", "method": {"name": "r²SCAN, with Löwdin's projections of the states", "program": "our DFT code", "known_error": "In our tests on 61 crystals, our DFT code and VASP agreed within 0.05 eV on a centre and 1 point on a share nine times in ten, but another choice of orbitals often changes a share by 10 to 60% of itself, and typically moves a centre by 0.1 eV, or by 0.3 for an early metal's d and 0.7 for a metal's p."}, "notes": ["Our DFT code projects the states on free atoms' orbitals, made orthogonal by Löwdin's method, and our own script averages over energy, so counts and shares are approximate.", "A shell's centre is the mean energy of the middle 80% of its filled states, over all its element's atoms, and its marks are the means around their 10% and 90% points. Its count includes its share of the bonds, so a formally empty shell has one too.", "What a shell has below the lowest energy that is counted, as in the 2s bands of N, O and F, is left out, so its count can be short.", "Energies are from the valence-band top, and states are counted down to −12 eV. A shell may have gaps between its marks, so its centre is a mean and needn't be a level. Weight in a distant band can pull a mark far out, and the centre too.", "The shares of the highest filled and the lowest empty state are means over any states that are degenerate with them. Those within 0.3 eV can differ, since a flatter band nearby can outweigh that state.", "The rest of the states lies in shells that aren't named, such as most elements' outer s, or in no orbital, as between the atoms. Most metals' empty p shells aren't projected on, so their neighbours' counts and shares take in part of that weight.", "The d shells of Eu and Y are wide enough to take in part of the neighbours' states, so their weight in the filled states can be too high.", "These states are calculated without spin–orbit coupling, which would split Eu 4f.", "The remaining notes are on the crystal's structure and ground state.", "r²SCAN puts Eu's filled 4f levels too high, which narrows the gap of a compound of divalent Eu or closes it, and its volume can be 5% too small. It also binds trivalent Eu too weakly, by about 0.6 eV for each Eu atom beyond its usual error, in our test against measurement.", "Beside the open 4f shell of trivalent Ce, Eu or Yb, the gap in r²SCAN usually opens at the 4f levels, and was 4 to 8 times too narrow in our tests on five oxides.", "r²SCAN can choose the wrong magnetic order, or give one to a crystal that really has none."], "caution": "The crystal's structure or ground state is in some doubt; see the notes after the results.", "structure": {"cell": {"a": 7.258, "b": 9.258, "c": 11.046, "beta": 102.78}, "sites": [["Eu", "2a", 0, -0.0111, 0], ["Y", "2b", 0, 0.4965, 0.5], ["Al", "2a", 0, 0.5602, 0], ["Al", "2b", 0, 0.0563, 0.5], ["Al", "4c", 0.0563, 0.2225, 0.2773], ["Al", "4c", 0.0552, 0.7222, 0.7755], ["B", "4c", 0.1899, 0.28, 0.9709], ["B", "4c", 0.1921, 0.7777, 0.4721], ["B", "4c", 0.2503, 0.0018, 0.75], ["B", "4c", 0.2475, 0.4432, 0.7477], ["O", "4c", 0.0606, 0.6984, 0.3912], ["O", "4c", 0.0617, 0.2006, 0.8893], ["O", "4c", 0.0859, 0.3768, 0.6857], ["O", "4c", 0.0942, 0.8724, 0.193], ["O", "4c", 0.1018, 0.0759, 0.6758], ["O", "4c", 0.1013, 0.5762, 0.1758], ["O", "4c", 0.1581, 0.2052, 0.4543], ["O", "4c", 0.1557, 0.7116, 0.9551], ["O", "4c", 0.1818, 0.4268, 0.9829], ["O", "4c", 0.1874, 0.9245, 0.4846], ["O", "4c", 0.2503, 0.0921, 0.2493], ["O", "4c", 0.2496, 0.8524, 0.7502]], "relaxed_in": "r²SCAN", "starting_structure": "a calculated one from the Materials Project"}, "values": {"filled_shells": {"Eu 5d": {"electrons_per_atom": 1.1, "centre_eV": -3.22, "lower_mark_eV": -6.3, "upper_mark_eV": -1.1}, "Eu 4f": {"electrons_per_atom": 6.2, "centre_eV": -1.01, "lower_mark_eV": -1.9, "upper_mark_eV": -0.4}, "Y 4d": {"electrons_per_atom": 1.1, "centre_eV": -3.16, "lower_mark_eV": -6.1, "upper_mark_eV": -1.2}, "Al 3p": {"electrons_per_atom": 0.7, "centre_eV": -4.55, "lower_mark_eV": -7.1, "upper_mark_eV": -1.9}, "B 2p": {"electrons_per_atom": 1.0, "centre_eV": -4.77, "lower_mark_eV": -6.5, "upper_mark_eV": -2.5}, "O 2p": {"electrons_per_atom": 5.0, "centre_eV": -3.03, "lower_mark_eV": -6.6, "upper_mark_eV": -0.7}}, "shares_within_0.3_eV_of_the_valence_band_top_percent": {"O 2p": 89, "Eu 4f": 8, "B 2p": 1, "the rest": 1}, "shares_within_0.3_eV_of_the_conduction_band_bottom_percent": {"Eu 4f": 85, "O 2p": 13, "Eu 5d": 1, "the rest": 1}, "shares_of_the_highest_filled_state_percent": {"O 2p": 87, "Eu 4f": 9, "B 2p": 1, "the rest": 1}, "shares_of_the_lowest_empty_state_percent": {"Eu 4f": 88, "O 2p": 10, "Eu 5d": 1, "the rest": 1}, "other_spins_edge_below_the_valence_band_top_eV": 0.04, "other_spins_edge_above_the_conduction_band_bottom_eV": 3.89, "top_and_bottom_have_opposite_spins": false}, "ground_state": {"method": "r²SCAN", "program": "our DFT code", "energy_above_hull_meV_per_atom": 0, "magnetic_order": "ferromagnetic", "kind_of_order_is_decided_in_this_method": false}, "notes_on_the_results": {"notes": ["The remaining notes are on the crystal's structure and ground state.", "Its Eu has a moment of about 6 μB, which marks it as trivalent, or nearly so. The real trivalent ion has no moment in its ground state, since its orbital moment, which is left out here, cancels its spin. r²SCAN also puts its one empty majority-spin 4f level at or just above the Fermi level, which closes any real gap or makes it far too narrow.", "The magnetic order is undecided, since the lowest states are too close to rank with confidence."]}, "run_times": {"this_property": ["Our DFT code, r²SCAN single point with density of states (40 atoms, 75 k-points, 600-point k-mesh for the density of states, spin-polarised): 9.9 min on 16 vCPUs (Intel Xeon)."]}}